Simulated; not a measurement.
{"formula": "HfZrO4", "space_group": "P2_1/c", "property": "Bader charges", "method": {"name": "r²SCAN, with Bader's analysis of the density", "program": "our DFT code", "known_error": "In our tests on over 100 crystals, our DFT code's and VASP's mean charges of an element differed by 0.01 e in the median, and by about 0.3 e at most, in perchlorates, where our DFT code's match a calculation with all the electrons."}, "notes": ["A Bader charge is not an oxidation state: in a salt it's usually smaller, and in an alloy it also counts how the atoms share the space.", "Our own script averages the atoms' charges, and gives any maximum of the density on a bond between two like atoms of a non-metal or metalloid to those atoms.", "The values leave out spin–orbit coupling.", "The remaining notes are on the crystal's structure and ground state.", "The gap in r²SCAN is typically 20 to 30% too narrow, by our tests."], "caution": "The crystal's structure or ground state is in some doubt; see the notes after the results.", "values": {"mean_charges_e": {"Hf": 2.75, "Zr": 2.72, "O": -1.37}, "mean_basin_volumes_Å3": {"Hf": 10.0, "Zr": 10.1, "O": 14.0}}, "structure": {"cell": {"a": 5.834, "b": 4.853, "c": 5.833, "beta": 112.55}, "sites": [["Hf", "2a", 0, 0, 0], ["Zr", "2d", 0.5, 0, 0.5], ["O", "4e", 0.151, 0.1963, 0.3452], ["O", "4e", 0.3456, 0.6929, 0.6507]], "relaxed_in": "r²SCAN", "starting_structure": "a calculated one from the Materials Project"}, "ground_state": {"method": "r²SCAN", "program": "our DFT code", "energy_above_hull_meV_per_atom": 52, "magnetic_order": "none"}, "notes_on_the_results": {"notes": ["The remaining notes are on the crystal's structure and ground state.", "Another structure of this formula, one from the Materials Project in space group I4_1md, lies 14 meV per atom below the crystal."]}, "run_times": {"this_property": ["Our DFT code, r²SCAN single point with Bader charges (12 atoms, 240 k-points): 20 s on 4 vCPUs (AMD EPYC)."]}}